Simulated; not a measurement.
{"formula": "RbKSe5", "space_group": "Cm", "property": "spin–orbit splittings at the band edges", "method": {"name": "r²SCAN with spin–orbit coupling", "program": "dft", "known_error": "In our tests on 11 semiconductors with no atom heavier than tellurium, r²SCAN's split-off energies were typically 5% under the measured ones (in Carrier and Wei, arXiv:cond-mat/0403409), while its gaps are usually too narrow, and its spin splittings have had only one test against measurement (Sakano et al., arXiv:1205.3005)."}, "notes": ["The bands, and so the gap, were made self-consistent with spin–orbit coupling, with no atom moved.", "Coordinates of k are in the reciprocal axes of the conventional cell."], "caution": "The crystal's structure or ground state is in some doubt; see the notes after the results.", "structure": {"cell": {"a": 10.701, "b": 8.333, "c": 5.137, "beta": 116.42}, "sites": [["Rb", "2a", 0, 0, 0], ["K", "2a", 0.3664, 0, 0.7172], ["Se", "2a", 0.6827, 0, 0.3593], ["Se", "4b", 0.0998, 0.2705, 0.6136], ["Se", "4b", 0.2673, 0.2672, 0.1071]], "relaxed_in": "r²SCAN+rVV10", "starting_structure": "a calculated one from the Open Quantum Materials Database"}, "values": {"r²SCAN_gap_without_the_coupling_eV": 1.02, "r²SCAN_gap_with_the_coupling_eV": 1.0, "valence_top_at": "Γ", "conduction_bottom_at": "near k = (1, 0.37, −0.5)", "valence_spin_splitting_meV": 0, "valence_spin_splitting_coefficient_α_eV_Å": "under 0.05", "conduction_spin_splitting_meV": 13}, "ground_state": {"method": "r²SCAN+rVV10", "program": "dft", "energy_above_hull_meV_per_atom": 5, "magnetic_order": "none"}, "notes_on_the_results": {"notes": ["Without the coupling, neither edge is a threefold level that lies clear of the other bands, so no split-off energy is given.", "Spins at the valence edge: the band's two branches lie within 1 meV of each other. Near Γ they have no splitting that is linear in k, or one with a coefficient under 0.05 eV Å. The fit gives about 0.013, which is too small to be resolved here.", "Spins at the conduction edge: the band's two branches lie 13 meV apart, with their spins along [3 0 2]. The edge is a valley away from the k-points at which time reversal makes them meet, so it has no linear coefficient. Of such points the band comes nearest to the edge at the zone-boundary point k = (1, 0, −0.5), 67 meV higher, near which its branches part by 2αk, with α of 0.06 eV Å along [0 1 0] and next to nothing across it.", "The remaining notes are on the crystal's structure and ground state.", "At its size, the gap in r²SCAN+rVV10 is typically 20 to 40% too narrow, by our tests, and can be under half the real one."]}, "run_times": {"this_property": ["r²SCAN single point, 2 runs (7 atoms): 10 s (196 k-points) and 13 s (45 k-points) on 4 vCPUs.", "r²SCAN single point with band energies, 3 runs (7 atoms, 45 k-points): from 5 s (bands at 10 k-points) to 34 s (bands at 79 k-points) on 4 vCPUs, summing to 57 s.", "r²SCAN+SOC single point with band energies (7 atoms, 45 k-points, with a search for the band edges over many further k-points): 47 s on 16 vCPUs (Intel Xeon).", "Together these used 18 vCPU-minutes."]}}